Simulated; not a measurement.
{"formula": "K2WO2F4", "space_group": "C2/m", "property": "Bader charges", "method": {"name": "r²SCAN, with Bader's analysis of the density", "program": "our DFT code", "known_error": "In our tests on over 100 crystals, our DFT code's and VASP's mean charges of an element differed by 0.01 e in the median, and by about 0.3 e at most, in perchlorates, where our DFT code's match a calculation with all the electrons."}, "notes": ["A Bader charge is not an oxidation state: in a salt it's usually smaller, and in an alloy it also counts how the atoms share the space.", "Our own script averages the atoms' charges, and gives any maximum of the density on a bond between two like atoms of a non-metal or metalloid to those atoms.", "The values leave out spin–orbit coupling.", "The remaining notes are on the crystal's structure and ground state.", "The gap in r²SCAN is typically 20 to 30% too narrow, by our tests."], "structure": {"cell": {"a": 10.247, "b": 5.672, "c": 4.674, "beta": 91.28}, "sites": [["K", "4i", 0.3224, 0, 0.6904], ["W", "2a", 0, 0, 0], ["O", "4i", 0.1515, 0, 0.2072], ["F", "8j", 0.07, 0.2439, 0.7629]], "relaxed_in": "r²SCAN", "starting_structure": "a calculated one, made by putting other elements into a structure from the Materials Project or the Crystallography Open Database and relaxing it with the learned potential PET-OMat"}, "values": {"mean_charges_e": {"K": 0.9, "W": 3.24, "O": -1.11, "F": -0.71}, "mean_basin_volumes_Å3": {"K": 18.8, "W": 8.6, "O": 16.5, "F": 14.2}}, "ground_state": {"method": "r²SCAN", "program": "our DFT code", "energy_above_hull_meV_per_atom": 119, "magnetic_order": "none"}, "notes_on_the_results": {"notes": ["The remaining notes are on the crystal's structure and ground state.", "The crystal lies 119 meV per atom above another structure of this formula, one built by analogy with a form of Na₂WO₂F₄, in space group Pbcn."]}, "run_times": {"this_property": ["Our DFT code, r²SCAN single point with Bader charges (9 atoms, 300 k-points): 8 s on 4 vCPUs (AMD EPYC)."]}}